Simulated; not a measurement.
{"formula": "NaTlGa2Cl8", "space_group": "R-3", "property": "orbital make-up of the electronic states", "method": {"name": "r²SCAN+rVV10, with Löwdin's projections of the states", "program": "our DFT code", "known_error": "In our tests on 61 crystals, our DFT code and VASP agreed within 0.05 eV on a centre and 1 point on a share nine times in ten, but another choice of orbitals often changes a share by 10 to 60% of itself, and typically moves a centre by 0.1 eV, or by 0.3 for an early metal's d and 0.7 for a metal's p."}, "notes": ["Our DFT code projects the states on free atoms' orbitals, made orthogonal by Löwdin's method, and our own script averages over energy, so counts and shares are approximate.", "A shell's centre is the mean energy of the middle 80% of its filled states, over all its element's atoms, and its marks are the means around their 10% and 90% points. Its count includes its share of the bonds, so a formally empty shell has one too.", "Energies are from the valence-band top, and states are counted down to −17 eV. A shell may have gaps between its marks, so its centre is a mean and needn't be a level. Weight in a distant band can pull a mark far out, and the centre too.", "The shares of the highest filled and the lowest empty state are means over any states that are degenerate with them. Those within 0.3 eV can differ, since a flatter band nearby can outweigh that state.", "The rest of the states lies in shells that aren't named, such as most elements' outer s, or in no orbital, as between the atoms. Most metals' empty p shells aren't projected on, so their neighbours' counts and shares take in part of that weight.", "These states are calculated without spin–orbit coupling, which would split Tl 6p.", "The remaining notes are on the crystal's structure and ground state.", "Without spin–orbit coupling, the gap in r²SCAN+rVV10 of a halide of Tl or Pb is typically about 10% too narrow.", "With spin–orbit coupling a gap in r²SCAN+rVV10 is usually too narrow, so it needn't be nearer the real one than the gap without."], "structure": {"cell": {"a": 6.339, "c": 26.901}, "sites": [["Na", "3a", 0, 0, 0], ["Tl", "3b", 0, 0, 0.5], ["Ga", "6c", 0, 0, 0.2474], ["Cl", "6c", 0, 0, 0.1664], ["Cl", "18f", -0.0065, 0.3536, 0.9394]], "relaxed_in": "r²SCAN+rVV10", "starting_structure": "a calculated one from the Alexandria database"}, "values": {"filled_shells": {"Tl 6s": {"electrons_per_atom": 2.0, "centre_eV": -2.35, "lower_mark_eV": -3.4, "upper_mark_eV": -0.2}, "Tl 6p": {"electrons_per_atom": 0.6, "centre_eV": null, "lower_mark_eV": null, "upper_mark_eV": -0.6}, "Ga 4s": {"electrons_per_atom": 0.8, "centre_eV": -7.4, "lower_mark_eV": -14.3, "upper_mark_eV": -4.9}, "Ga 4p": {"electrons_per_atom": 1.5, "centre_eV": null, "lower_mark_eV": null, "upper_mark_eV": -1.8}, "Cl 3p": {"electrons_per_atom": 5.4, "centre_eV": -1.19, "lower_mark_eV": -3.3, "upper_mark_eV": -0.1}}, "shares_within_0.3_eV_of_the_valence_band_top_percent": {"Cl 3p": 95, "Tl 6s": 4, "the rest": 1}, "shares_within_0.3_eV_of_the_conduction_band_bottom_percent": {"Ga 4s": 30, "Cl 3p": 23, "Tl 6p": 22, "Ga 4p": 1, "the rest": 23}, "shares_of_the_highest_filled_state_percent": {"Cl 3p": 96, "Tl 6s": 3, "the rest": 1}, "shares_of_the_lowest_empty_state_percent": {"Ga 4s": 41, "Cl 3p": 26, "the rest": 33}}, "ground_state": {"method": "r²SCAN+rVV10", "program": "our DFT code", "energy_above_hull_meV_per_atom": 0, "magnetic_order": "none"}, "notes_on_the_results": {"notes": ["Part of Tl 6p lies far down, among the s bands, which pull its lower mark down to −14.2 eV, and can pull its centre too, which comes out at −3.64 eV, so neither is given as a value.", "Part of Ga 4p lies far down, among the s bands, which pull its lower mark down to −14.3 eV, and can pull its centre too, which comes out at −6.59 eV, so neither is given as a value."]}, "run_times": {"this_property": ["Our DFT code, r²SCAN+rVV10 single point with density of states (12 atoms, 5×5×5 k-mesh, 11×11×11 k-mesh for the density of states): 74 s on 16 vCPUs (Intel Xeon)."]}}